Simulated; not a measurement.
{"title": "CH₃* → CH₃(g), at a surface C atom on otherwise H-covered 4H-SiC(000-1)", "sort": "desorption of a radical", "process": "epitaxy on 4H-SiC from the vapour, or its doping, pretreatment or contamination", "equation": "CH₃* → CH₃(g)", "surface": "H-covered 4H-SiC(000-1): the face that ends in C. Each dangling bond bears H, except at the reacting site. The site is two neighbouring top atoms (C and C), of which the first bears CH₃ and the second H. The step takes place at the first of those two atoms. In the equation, * marks a group on the surface.", "series": [{"series": "desorption of a radical, as the reaction changes (crystal: 4H-SiC; face: (000-1); cover of the other sites: H; other atom's group: H; at a surface C atom)", "what_changes": "the reaction", "here": "CH₃* → CH₃(g)"}, {"series": "desorption of a radical, as the face changes (reaction: CH₃* → CH₃(g); crystal: 4H-SiC; cover of the other sites: H; other atom's group: H)", "what_changes": "the face", "here": "(000-1), at a surface C atom"}, {"series": "desorption of a radical, as the crystal changes (reaction: CH₃* → CH₃(g); face: (000-1); cover of the other sites: H; other atom's group: H)", "what_changes": "the crystal", "here": "4H-SiC, at a surface C atom"}], "method": {"slab": "The slab has 8 atomic layers, and was built at the bulk's r²SCAN+rVV10 lattice constants. Its lowest two layers are held, as is the underside's ending of H. The top's reconstruction and cover were chosen, and weren't tested against others. For this record DFT relaxed all but the 36 held atoms of the slab's 123 (Si₄₈C₄₉H₂₆), in a periodic cell of 10.65 by 10.65 Å at 120° (0.98 nm²) that is 25 Å high.", "dft": "Plane-wave PAW DFT in our DFT code, with a cutoff of 510 eV (around which the plane waves fade out), a 2×2 mesh of k-points shifted from Γ by 0.5 and 0.5 of a step, Gaussian smearing of 0.02 eV and a dipole correction. Each gas is one molecule in a box, at the same cutoff. Structures were converged on r²SCAN+rVV10's own forces, to 0.03 eV/Å unless a doubt says otherwise, by our optimiser, in which a learned potential only chooses the next point. Each energy is then a single point with a search for lower electronic states, magnetic ones included. The values in HSE06-D3(BJ), rev-vdW-DF2, RPBE and ωB97M-V are such single points on r²SCAN+rVV10's structures, and not those methods' own minima or saddles. RPBE has no dispersion term, so can put a state that dispersion binds, as it does a large adsorbed molecule, far too high.", "search": "Where a state's sites or forms were searched, that was done with the potential PET-MAD (PET-MAD-S 1.6, learned from r²SCAN without spin), with D3(BJ) added. DFT relaxed the lowest few, and its lowest is given, passing over any that were seen to have split or swapped atoms. A lower form may exist."}, "known_errors": ["Too few measurements were found to check this sort of step. Against the measured barrier to methyl's desorption from GaAs(001), whose face and coverage needn't be ours, r²SCAN+rVV10 was 0.37 eV too low (19% of its size). On the same structures the error was 0.26 eV (13%) in HSE06-D3(BJ), 0.36 eV (18%) in rev-vdW-DF2, 0.74 eV (38%) in RPBE.", "On our structures, mostly of non-metals, VASP's single points repeated 133 of r²SCAN+rVV10's barriers to 0.008 eV on average (1% of their mean size), and 159 reaction energies to 0.012 eV (1%). A finer k-mesh moved such values by under 0.01 eV on average (under 1%), and by 0.17 eV at most.", "Energies are electronic ones, extrapolated to no smearing, with no zero-point, thermal or entropy terms and no spin–orbit coupling. They hold for this slab and coverage, and the slab's size wasn't varied for this case."], "values": [{"quantity": "desorption energy", "definition": "The energy that it takes to break the C–C bond and carry the radical to the gas, with the surface relaxed before and after. No path between the two was calculated.", "eV": {"r²SCAN+rVV10": 3.59, "HSE06-D3(BJ)": 3.88, "rev-vdW-DF2": 3.85, "RPBE": 3.22, "ωB97M-V": 4.07}, "agreement": "The slab's 4 methods with dispersion agree on the sign, and span 0.48 eV, or 13% of r²SCAN+rVV10's value. RPBE, without dispersion, has the same sign as r²SCAN+rVV10."}], "states": {"about": "All of these are r²SCAN+rVV10's, unless a key names another method. An atom's number is its place in the cell, and a bonded neighbour is any atom within about 1.3 times the sum of the covalent radii, which at a saddle can be a mere contact. Atoms' moments are Hirshfeld's. A slab's gap and edges are those of the whole thin slab at its k-points, surface states and underside included, so they aren't the material's own. Those points omit Γ, so they can overstate even the slab's gap, and serve only to compare states. Where a molecule has no bound empty level, its LUMO is a state of its box. The dipole is the whole cell's, and is positive where its positive end is on top.", "each": [{"state": "the surface before", "formula": "Si₄₈C₄₉H₂₆", "forms_relaxed_by_dft": 2, "bonded_neighbours_Å": {"C6": "C120 1.55, Si17 1.88, Si20 1.88, Si16 1.88", "C120": "H121 1.10, H123 1.10, H122 1.10, C6 1.55"}, "bader_charges_e": {"C6": -2.14, "C120": 0.03}, "gap_eV": {"r²SCAN+rVV10": 3.22, "HSE06-D3(BJ)": 3.8}, "band_edges_from_the_vacuum_eV": {"r²SCAN+rVV10": {"highest_filled": -4.22, "lowest_empty": -1.0}, "HSE06-D3(BJ)": {"highest_filled": -4.6, "lowest_empty": -0.8}}, "dipole_e_Å": 1.09, "positions_Å": "C6 3.55 3.07 15.69; Si16 4.44 1.54 15.04; Si17 1.78 3.08 15.05; Si20 4.44 4.61 15.05; C120 3.55 3.07 17.24; H121 3.06 3.97 17.65; H122 3.02 2.21 17.65; H123 4.57 3.05 17.65"}, {"state": "the surface after", "formula": "Si₄₈C₄₈H₂₃", "forms_relaxed_by_dft": 2, "bonded_neighbours_Å": {"C6": "Si16 1.84, Si17 1.84, Si20 1.84"}, "bader_charges_e": {"C6": -2.32}, "moments_muB": {"cell": 1.0, "C6": 0.59}, "gap_eV": {"r²SCAN+rVV10": 1.29, "HSE06-D3(BJ)": 1.94}, "band_edges_from_the_vacuum_eV": {"r²SCAN+rVV10": {"highest_filled": -4.27, "lowest_empty": -2.98}, "HSE06-D3(BJ)": {"highest_filled": -4.63, "lowest_empty": -2.7}}, "dipole_e_Å": 1.06, "positions_Å": "C6 3.55 3.08 15.49; Si16 4.44 1.53 15.05; Si17 1.76 3.07 15.05; Si20 4.44 4.62 15.05"}, {"state": "CH₃ in the gas", "formula": "CH₃", "bonded_neighbours_Å": {"C1": "H4 1.08, H3 1.08, H2 1.08"}, "bader_charges_e": {"C1": -0.1}, "moments_muB": {"molecule": 1.0, "C1": 0.82}, "homo_lumo_gap_eV": {"r²SCAN+rVV10": 3.84, "HSE06-D3(BJ)": 4.4}}]}, "run_times": ["relaxations with the learned potential PET-MAD and D3(BJ), 2 runs (119 to 123 atoms): 24 to 30 s each on 8 vCPUs (Intel Xeon).", "r²SCAN+rVV10 relaxation in our DFT code, with the learned potential PET-MAD choosing the steps, 4 runs (119 to 123 atoms): 33 to 180 s each on 16 vCPUs (AMD EPYC).", "r²SCAN+rVV10 single point in our DFT code, with a search for lower electronic states, 4 runs (119 to 123 atoms): 54 to 80 s each on 16 vCPUs (AMD EPYC).", "rev-vdW-DF2 single point in our DFT code, with a search for lower electronic states, 2 runs (119 to 123 atoms): 38 to 53 s each on 16 vCPUs (AMD EPYC).", "RPBE single point in our DFT code, with a search for lower electronic states, 2 runs (119 to 123 atoms): 31 to 49 s each on 16 vCPUs (AMD EPYC).", "HSE06-D3(BJ) single point in our DFT code, with a search for lower electronic states, 2 runs (119 to 123 atoms): 13 to 14 s each on one H200.", "ωB97M-V single point in our DFT code, with a search for lower electronic states, 2 runs (119 to 123 atoms): 35 to 37 s each on one H200.", "r²SCAN+rVV10 relaxation of a molecule in our DFT code, with the learned potential PET-MAD choosing the steps (4 atoms): 38 s on 8 vCPUs (AMD EPYC).", "r²SCAN+rVV10 single point of a molecule in our DFT code, with a search for lower electronic states (4 atoms): 19 s on 8 vCPUs (AMD EPYC).", "rev-vdW-DF2 single point of a molecule in our DFT code, with a search for lower electronic states (4 atoms): 12 s on 8 vCPUs (AMD EPYC).", "RPBE single point of a molecule in our DFT code, with a search for lower electronic states (4 atoms): 8 s on 8 vCPUs (AMD EPYC).", "HSE06-D3(BJ) single point of a molecule in our DFT code, with a search for lower electronic states (4 atoms): 12 s on 8 vCPUs (AMD EPYC).", "ωB97M-V single point of a molecule in our DFT code, with a search for lower electronic states (4 atoms): 27 s on 8 vCPUs (AMD EPYC)."]}